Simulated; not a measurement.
{"material": "P6₃/mmc PdTe(0001) on Fd-3m ZrMo₂(111)", "family": "joints between two conductors", "design": {"substrate": "ZrMo2", "film": "PdTe", "fit": 1}, "method": "One abrupt interface between two stoichiometric slabs in vacuum, at 0 K, with the film strained to the substrate. Indices are on the axes of each space group's standard setting. Each crystal was relaxed beforehand in r²SCAN+rVV10 in VASP. The learned potential PET-MAD ranked its faces and endings, and with D3 chose the arrangement, and but for magnetic metals and some other magnets set the film's thinning and inner displacements and each slab's far face, which DFT holds as they are. r²SCAN+rVV10 in our DFT code (PAW, 480 eV, dipole correction) relaxed up to 6 Å on each side of the interface, and the same atoms of each slab alone, for up to three pairs of endings. The values are those of the pair with the highest work of separation less the cost of its two cuts, which is the potential's less what the bare slabs gain in DFT.", "check_against_measurements": {"summary": "The works were compared with published values for 30 pairs. The 6 pairs of solid elements, whose values rest on estimated surface energies, were 0.27 J/m² off (root mean square), but the 24 of a metal on a carbide, nitride or boride, mostly measured as liquid drops and then raised by 28% (the median by which the solid metals' calculated surface energies exceed their liquids' measured surface tensions), were 1.3 J/m² too high on average, and their differences hardly beat predicting none (1.15 against 1.26 J/m²). The work functions of 41 faces, nearly all of elements, were 0.31 eV off, and 0.11 eV too low on average. Works between other compounds, and the distance, are unchecked. About a fifth of the library was added after this comparison: most of its magnets, ordered alloys and semimetals, every crystal of over 24 atoms, and those with Pr, Nd or a noble gas.", "properties": {"work of separation": {"bar": "missed, with an error in a change of 1.18 J/m², against a bar of 0.45 and 1.44 for predicting no change", "least_change_taken_as_resolved": "1.45 J/m²"}, "contact potential": {"bar": "missed, with an error in a change of 0.41 eV, against a bar of 0.30 and 0.82 for predicting no change", "least_change_taken_as_resolved": "0.45 eV"}}}, "warnings": ["Nothing tests how far the two crystals would react in time, or whether this interface could be grown. Other faces, endings or oxygen contents can give very different values."], "caution": "Some of these results are doubtful; see the notes after them.", "substrate": {"formula": "ZrMo2", "space_group": "Fd-3m", "lattice_lengths_A": [7.587, 7.587, 7.587], "face": "(111)", "cells_in_the_ending": 1, "outer_planes_before_relaxing": "Mo₃, Zr at 1.6 Å, Mo at 2.2 Å, Zr at 2.7 Å", "on_the_relaxed_bare_face": "each element's outermost atom lies at a depth of 0.0 Å for Mo and 1.5 Å for Zr", "bare_work_function_eV": 4.7}, "film": {"formula": "PdTe", "space_group": "P6_3/mmc", "lattice_lengths_A": [4.17, 4.17, 5.708], "face": "(0001)", "cells_in_the_ending": 1, "outer_planes_before_relaxing": "Pd, Te at 1.4 Å, Pd at 2.9 Å", "on_the_relaxed_bare_face": "each element's outermost atom lies at a depth of 0.0 Å for Te and 1.2 Å for Pd", "note": "The lattice lengths are the unstrained crystal's, and the bare levels the strained film's.", "bare_work_function_eV": 4.67}, "fit": "7 cells of PdTe(0001) on 4 of ZrMo₂(111), with [1-540] along [10-1], in 99.7 Å² and 142 atoms; the film is strained by −2.8% and −2.8% in the plane and +4.6% along its normal", "values": {"work_of_separation_J_per_m2": 3.41, "shortest_distance_across_A": 2.52, "contact_potential_eV": -0.02}, "standard_errors": {"work_of_separation_J_per_m2": 0.06, "contact_potential_eV": 0.86, "shortest_distance_across_A": 0.08}, "definitions": {"work_of_separation_J_per_m2": "The energy to part the interface into two relaxed slabs, with the film still strained.", "shortest_distance_across_A": "The shortest distance between an atom of the substrate and one of the film.", "contact_potential_eV": "The film's work function less the substrate's, on the bare faces that join.", "standard_errors": "Rough allowances for tied endings, a field in a slab, charge in r²SCAN's bands or a semimetal's gap on the k-mesh. They aren't statistical, and leave out the method's own error."}, "search": ["the learned potential PET-MAD, with D3's dispersion, relaxed 96 placings of 6 pairs of endings, and has a work of separation of 3.75 J/m² for this one", "ZrMo₂ ends, before relaxing and in one cell of its face, in Mo₃, Zr at 1.6 Å, Mo at 2.2 Å, Zr at 2.7 Å", "PdTe ends, before relaxing and in one cell of its face, in Pd, Te at 1.4 Å, Pd at 2.9 Å"], "other_endings": ["in the same DFT with ZrMo₂ ending in Zr, Mo₃ at 1.6 Å, which ranks 0.05 J/m² behind: contact potential +1.71 eV and work of separation 3.47 J/m², with a bare work function of 2.97 eV for ZrMo₂ and Pd–Mo nearest across (its joined cell's furthest atom, of Pd, moved 2.83 Å; less sure, for a rearranged joined cell, a rearranged bare slab and the start of a reaction or of mixing)", "in the same DFT with ZrMo₂ ending in Zr, Mo at 0.5 Å, Zr at 1.1 Å, Mo₃ at 2.7 Å, which ranks 0.18 J/m² behind: contact potential +1.21 eV and work of separation 3.29 J/m², with a bare work function of 3.46 eV for ZrMo₂ and Pd–Zr nearest across (its joined cell's furthest atom, of Pd, moved 1.61 Å; less sure, for a rearranged joined cell and a rearranged bare slab)", "another pair of endings ties with the first, in this ranking or in the potential's alone, so its values could have come first"], "bonding": "shortest distance across 2.52 Å (Pd–Mo, the film's atom first); contacts within 1.17 times their covalent radii and 0.7 Å of both atoms' shortest: Pd–Mo 33.1 per nm² at 2.52–3.06 Å, Pd–Zr 4.0 per nm² at 2.69–2.77 Å, Te–Mo 10.0 per nm² at 2.70–3.39 Å", "structure": {"cell_A": [[10.73, 0.0, 0.0], [-5.365, 9.292, 0.0], [0.0, 0.0, 40.32]], "symbols": "Zr Mo Zr Mo Mo Mo Zr Mo Zr Mo Mo Mo Zr Mo Zr Mo Mo Mo Zr Mo Zr Mo Mo Mo Zr Mo Zr Mo Mo Mo Zr Mo Zr Mo Mo Mo Zr Mo Zr Mo Mo Mo Zr Mo Zr Mo Mo Mo Zr Mo Zr Mo Mo Mo Zr Mo Zr Mo Mo Mo Zr Mo Zr Mo Mo Mo Zr Mo Zr Mo Mo Mo Te Pd Te Pd Te Pd Te Pd Te Pd Te Pd Te Pd Te Pd Te Pd Te Pd Te Pd Te Pd Te Pd Te Pd Te Pd Te Pd Te Pd Te Pd Te Pd Te Pd Te Pd Te Pd Te Pd Te Pd Te Pd Te Pd Te Pd Te Pd Te Pd Te Pd Te Pd Te Pd Te Pd Te Pd Te Pd", "substrate_atoms": 72, "positions_from_the_learned_potential_A": [[2.69, 1.56, 7.06], [-5.36, 9.29, 7.53], [0.01, 3.1, 8.0], [4.03, 0.78, 9.6], [1.35, 0.78, 9.6], [2.69, 3.09, 9.6], [0.0, 3.1, 11.23], [2.68, 1.55, 11.76], [0.0, -0.0, 12.31], [1.34, 2.32, 13.94], [-1.33, 2.32, 13.95], [-2.68, 9.28, 13.95], [5.37, 9.27, 15.57], [0.01, 3.11, 16.16], [2.67, 1.55, 16.6], [-1.42, 3.91, 18.37], [1.34, 3.97, 18.41], [0.0, 1.47, 18.12], [0.01, 6.2, 7.06], [-2.68, 4.65, 7.53], [-2.67, 7.74, 8.0], [1.35, 5.42, 9.6], [-1.33, 5.42, 9.6], [0.0, 7.74, 9.6], [-2.68, 7.74, 11.23], [0.0, 6.19, 11.76], [-2.68, 4.65, 12.31], [-1.33, 6.96, 13.94], [-4.01, 6.97, 13.93], [0.0, 4.63, 13.97], [-2.67, 4.63, 15.57], [-2.67, 7.74, 16.12], [0.02, 6.2, 16.65], [-4.0, 8.47, 18.36], [-1.28, 8.64, 18.19], [-2.66, 6.14, 18.16], [8.05, 1.56, 7.06], [0.0, 9.29, 7.53], [5.37, 3.1, 8.0], [9.39, 0.78, 9.6], [6.71, 0.78, 9.6], [8.05, 3.09, 9.6], [5.37, 3.1, 11.23], [8.05, 1.55, 11.76], [5.36, -0.0, 12.31], [6.71, 2.33, 13.95], [4.02, 2.33, 13.93], [2.69, 9.29, 13.95], [5.37, 0.02, 15.54], [5.39, 3.08, 16.08], [8.06, 1.55, 16.63], [4.02, 3.79, 18.04], [6.79, 3.8, 18.28], [5.35, 1.52, 18.45], [5.37, 6.2, 7.06], [2.69, 4.65, 7.53], [2.69, 7.74, 8.0], [6.71, 5.42, 9.6], [4.03, 5.42, 9.6], [5.37, 7.74, 9.6], [2.68, 7.74, 11.23], [5.36, 6.19, 11.76], [2.68, 4.65, 12.31], [4.01, 6.97, 13.94], [1.35, 6.97, 13.96], [5.37, 4.65, 13.9], [2.67, 4.65, 15.57], [2.69, 7.72, 16.16], [5.37, 6.18, 16.55], [1.25, 8.65, 18.14], [4.08, 8.48, 18.34], [2.67, 6.15, 18.39], [1.43, 4.53, 33.26], [3.73, 4.09, 31.92], [2.2, 2.32, 30.45], [3.73, 4.08, 28.96], [1.43, 4.53, 27.46], [3.73, 4.09, 25.96], [2.14, 2.2, 24.28], [3.86, 3.92, 23.17], [1.04, 4.72, 21.29], [3.44, 4.25, 20.49], [-1.64, 7.18, 33.26], [0.67, 6.74, 31.92], [-0.87, 4.97, 30.45], [0.66, 6.74, 28.96], [-1.63, 7.19, 27.46], [0.66, 6.74, 25.96], [-0.87, 5.05, 24.52], [0.64, 6.74, 22.97], [-2.17, 7.63, 20.57], [0.0, 6.4, 19.45], [8.33, 3.2, 33.26], [-0.1, 2.76, 31.92], [9.1, 0.99, 30.45], [-0.1, 2.76, 28.96], [8.33, 3.2, 27.46], [-0.1, 2.76, 25.96], [9.04, 0.89, 24.4], [-0.21, 2.81, 23.17], [8.25, 2.92, 21.7], [-0.09, 2.56, 20.48], [0.66, 0.55, 33.26], [2.96, 0.1, 31.92], [-3.93, 7.63, 30.45], [2.96, 0.1, 28.96], [0.66, 0.55, 27.46], [2.96, 0.11, 25.96], [-3.88, 7.77, 24.34], [2.89, 0.14, 22.67], [-5.23, 9.26, 20.69], [2.54, 1.6, 19.41], [5.26, 5.86, 33.26], [7.56, 5.41, 31.92], [6.03, 3.64, 30.45], [7.56, 5.41, 28.96], [5.26, 5.86, 27.46], [7.56, 5.42, 25.96], [6.03, 3.6, 24.71], [7.54, 5.39, 23.22], [5.25, 5.76, 21.86], [7.64, 5.11, 20.54], [4.49, 1.87, 33.26], [6.8, 1.43, 31.92], [-0.1, 8.95, 30.45], [6.79, 1.43, 28.96], [4.5, 1.88, 27.46], [6.8, 1.43, 25.96], [-0.23, 8.87, 24.3], [6.64, 1.38, 23.1], [4.57, 1.82, 21.27], [8.12, 1.41, 19.44], [2.19, 8.51, 33.26], [4.5, 8.07, 31.92], [2.97, 6.3, 30.45], [4.49, 8.07, 28.96], [2.2, 8.51, 27.46], [4.5, 8.07, 25.96], [2.92, 6.3, 24.45], [4.42, 8.03, 22.97], [2.25, 8.02, 20.58], [5.36, 6.05, 19.22]], "relaxed_positions_A": [[2.69, 1.56, 7.06], [-5.36, 9.29, 7.53], [0.01, 3.1, 8.0], [4.03, 0.78, 9.6], [1.35, 0.78, 9.6], [2.69, 3.09, 9.6], [0.0, 3.1, 11.23], [2.68, 1.55, 11.76], [0.0, 0.0, 12.31], [1.34, 2.33, 13.96], [-1.33, 2.32, 13.96], [-2.68, 9.29, 13.95], [5.37, 9.28, 15.59], [0.01, 3.11, 16.19], [2.68, 1.53, 16.66], [-1.43, 3.92, 18.39], [1.38, 3.92, 18.41], [0.01, 1.47, 18.22], [0.01, 6.2, 7.06], [-2.68, 4.65, 7.53], [-2.67, 7.74, 8.0], [1.35, 5.42, 9.6], [-1.33, 5.42, 9.6], [0.0, 7.74, 9.6], [-2.68, 7.74, 11.23], [0.0, 6.19, 11.76], [-2.68, 4.65, 12.31], [-1.33, 6.97, 13.96], [-4.02, 6.97, 13.94], [0.0, 4.64, 13.97], [-2.67, 4.64, 15.61], [-2.66, 7.76, 16.12], [0.02, 6.19, 16.71], [-4.05, 8.51, 18.39], [-1.33, 8.51, 18.43], [-2.64, 6.24, 18.32], [8.05, 1.56, 7.06], [0.0, 9.29, 7.53], [5.37, 3.1, 8.0], [9.39, 0.78, 9.6], [6.71, 0.78, 9.6], [8.05, 3.09, 9.6], [5.37, 3.1, 11.23], [8.05, 1.55, 11.76], [5.36, 0.0, 12.31], [6.72, 2.32, 13.96], [4.01, 2.32, 13.95], [2.68, 9.29, 13.96], [5.36, -0.0, 15.61], [5.39, 3.08, 16.09], [8.06, 1.55, 16.66], [4.09, 3.81, 18.18], [6.72, 3.84, 18.32], [5.35, 1.5, 18.41], [5.37, 6.2, 7.06], [2.69, 4.65, 7.53], [2.69, 7.74, 8.0], [6.71, 5.42, 9.6], [4.03, 5.42, 9.6], [5.37, 7.74, 9.6], [2.68, 7.74, 11.23], [5.36, 6.19, 11.76], [2.68, 4.65, 12.31], [4.01, 6.98, 13.96], [1.34, 6.97, 13.97], [5.36, 4.65, 13.93], [2.67, 4.65, 15.62], [2.69, 7.73, 16.2], [5.39, 6.19, 16.59], [1.23, 8.6, 18.28], [4.09, 8.51, 18.32], [2.71, 6.14, 18.42], [1.23, 4.54, 33.34], [3.53, 4.09, 32.0], [2.0, 2.32, 30.54], [3.53, 4.09, 29.04], [1.23, 4.54, 27.54], [3.53, 4.1, 26.05], [2.08, 2.19, 24.35], [3.58, 4.13, 23.3], [1.15, 4.63, 21.58], [3.5, 4.19, 20.6], [-1.84, 7.19, 33.34], [0.47, 6.75, 32.0], [-1.07, 4.98, 30.54], [0.46, 6.75, 29.04], [-1.83, 7.19, 27.54], [0.47, 6.75, 26.05], [-1.03, 5.02, 24.65], [0.34, 6.76, 22.98], [-1.7, 7.36, 21.05], [0.11, 6.21, 19.47], [8.13, 3.21, 33.34], [-0.3, 2.77, 32.0], [8.9, 1.0, 30.54], [-0.3, 2.76, 29.04], [8.13, 3.21, 27.54], [-0.3, 2.77, 26.05], [8.9, 0.93, 24.51], [-0.27, 2.82, 23.25], [8.22, 2.93, 21.74], [-0.15, 2.66, 20.52], [0.46, 0.55, 33.34], [2.77, 0.11, 32.0], [-4.13, 7.63, 30.54], [2.76, 0.11, 29.04], [0.47, 0.56, 27.54], [2.76, 0.11, 26.05], [-4.02, 7.76, 24.42], [2.8, 0.17, 22.63], [-4.72, 9.45, 20.95], [2.57, 1.6, 19.43], [5.06, 5.86, 33.34], [7.36, 5.42, 32.0], [5.83, 3.65, 30.54], [7.36, 5.42, 29.04], [5.06, 5.87, 27.54], [7.36, 5.42, 26.05], [5.83, 3.6, 24.71], [7.42, 5.31, 23.31], [5.18, 5.81, 21.93], [7.58, 5.13, 20.61], [4.3, 1.88, 33.34], [6.6, 1.44, 32.0], [-0.3, 8.96, 30.54], [6.59, 1.44, 29.04], [4.3, 1.88, 27.54], [6.6, 1.44, 26.05], [-0.39, 8.95, 24.38], [6.55, 1.42, 23.13], [4.67, 1.77, 21.11], [8.1, 1.47, 19.41], [2.0, 8.52, 33.34], [4.3, 8.08, 32.0], [2.77, 6.31, 30.54], [4.29, 8.07, 29.04], [2.0, 8.52, 27.54], [4.3, 8.08, 26.05], [2.7, 6.41, 24.55], [4.31, 8.11, 23.03], [2.5, 8.13, 20.62], [5.37, 6.11, 19.28]], "largest_force_eV_per_A": 0.079}, "notes_on_the_results": {"warnings": ["The joined cell has rearranged, moving an atom of Pd in PdTe by 2.4 Å, and another search could end elsewhere.", "Alone, the slab of PdTe has rearranged, moving an atom of Pd by 2.8 Å. Its bare levels are that slab's, and the work is measured against it."]}, "run_times": ["structure search with the learned potential PET-MAD and D3 (142 atoms): 437 s on 16 vCPUs (Intel Xeon).", "r²SCAN+rVV10 relaxation of a slab in our DFT code, 7 runs (70 to 142 atoms): 218 to 655 s each on 16 vCPUs (AMD EPYC, Intel Xeon).", "r²SCAN+rVV10 single point of a slab in our DFT code, 3 runs (142 atoms): 305 to 481 s each on 60 vCPUs (Intel Xeon).", "r²SCAN+rVV10 single point of a slab in our DFT code, 4 runs (70 to 72 atoms): 97 to 149 s each on 16 vCPUs (AMD EPYC, Intel Xeon)."]}